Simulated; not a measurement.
{"formula": "KTbGeS4", "space_group": "P2_1", "property": "band gap under pressure", "method": {"name": "r²SCAN+rVV10, from cells of slightly less and more volume with the shape and atoms relaxed, at 0 K", "program": "our DFT code", "known_error": "In our tests of r²SCAN on nine mostly stiff crystals without moments, the gap's dE/d ln V was on average 1.0 eV from the measured one and its dE/dP 7 meV per GPa, though a soft crystal's error per GPa can be many times that; none of those tests used our PAW files with 4f in the core."}, "notes": ["With 4f held in the core, the band edges are those of the other electrons, and the real crystal may have a 4f level between them.", "The remaining notes are on the crystal's structure and ground state.", "Tb is calculated as trivalent, with its 4f electrons held in the core, so their moment and levels are left out. Its PAW file is pslibrary's, regenerated with an added f projector that was set by agreement with VASP.", "The gap in r²SCAN+rVV10 is usually too narrow, but the 4f levels that are left out, above all Pr's and Tb's, can really lie inside a wide gap, and make the real one narrower still."], "caution": "Some of these results are doubtful; see the notes after them.", "structure": {"cell": {"a": 6.466, "b": 6.64, "c": 8.518, "beta": 107.81}, "sites": [["K", "2a", 0.2389, 0, 0.4374], ["Tb", "2a", 0.2707, 0.0145, 0.9478], ["Ge", "2a", 0.2782, 0.4805, 0.1781], ["S", "2a", 0.0682, 0.4172, 0.9247], ["S", "2a", 0.0769, 0.478, 0.3415], ["S", "2a", 0.4714, 0.7413, 0.7767], ["S", "2a", 0.4854, 0.7517, 0.2067]], "relaxed_in": "r²SCAN+rVV10", "starting_structure": "a measured one from the Crystallography Open Database"}, "values": {"gap_slope_with_pressure_meV_per_GPa": -59.5, "gap_slope_with_log_volume_eV": 1.67, "least_direct_gap_slope_with_log_volume_eV": 0.28, "hydrostatic_bulk_modulus_GPa": 28.1}, "ground_state": {"method": "r²SCAN+rVV10", "program": "our DFT code", "energy_above_hull_meV_per_atom": 0, "band_gap_eV": 2.78, "magnetic_order_without_4f_moments": "none"}, "notes_on_the_results": {"notes": ["With 2% less and more volume (steps of 0.02 in ln V), and the shape and atoms relaxed, the pressure changes by +0.60 and −0.53 GPa, which is a bulk modulus of 28.1 GPa. Each 1% of volume changes a by 0.22%, b by 0.26% and c by 0.45%, and the angles too.", "The r²SCAN+rVV10 gap changes by −34 meV when squeezed and by +32 meV when stretched, so dE/d ln V is 1.67 eV and dE/dP is −59.5 meV per GPa.", "The least direct gap changes by −6 meV when squeezed and by +5 meV when stretched, so its dE/d ln V is 0.28 eV and its dE/dP is −9.8 meV per GPa.", "A slope of under 1 eV in the volume is within the method's error, so even its sign is unsure."]}, "run_times": {"this_property": ["Our DFT code, r²SCAN+rVV10 relaxation in a fixed cell, 7 runs (14 atoms, 120 k-points): from 23 s (3 steps) to 68 s (5 steps) on 16 vCPUs (AMD EPYC), summing to 5.0 min.", "Our DFT code, r²SCAN+rVV10 single point with band energies, 3 runs (14 atoms, bands at 49 k-points): from 11 s to 17 s (both of those: 30 k-points) on 16 vCPUs (AMD EPYC), summing to 43 s.", "Together these used 91 vCPU-minutes."]}}